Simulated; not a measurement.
{"material": "amorphous SiO₂/largely crystalline HfO₂ with an oxide layer of 75% Li and 25% Ba", "family": "dipole layers between amorphous silica and largely crystalline hafnia", "design": {"dopant": "Li", "codopant": "Ba", "share": 25}, "added_cations_1e14_per_cm2": {"Ba": 1.81, "Li": 5.44}, "method": "Learned potentials made this structure. NEP89 quenched the two films, and PET-MAD relaxed them, and then, with every mass set to 25 u, melted the middle of the stack at 5000 K, held it at 3200 K for 4.5 ps, cooled it to 1400 K in 9 ps and then to 100 K, and relaxed it. r²SCAN at 500 eV (PAW, Γ point, dipole correction) then relaxed it for up to 12 steps, towards 0.12 eV/Å. Atoms tagged 0 stayed where the potentials put them, and those tagged 2 moved as one body. The undoped stacks' and crystalline oxides' values were calculated beforehand in the DFT code, with the same PAW files. A threshold shift is the vacuum step of a blank, which is the same stack with a layer of HfO₂, less this stack's.", "check_against_measurements": "This method missed its check: for six elements, differences between mean shifts were 0.32 V off, where 0.25 was allowed and predicting no change gives 0.44. That supports a large change's direction, and not its size. The other quantities are unchecked. No measured shift was compared for Ba. No measured shift was compared for Li.", "limits": "There is no silicon channel, gate metal or fixed charge, and the layer was put at the interface by hand. The potentials have no explicit long-range electrostatics. PET-MAD's energies favour large dipoles more than r²SCAN's do, so it probably exaggerates differences between layers. The slab's free faces can set its gap. The melt's height is fixed by an assumed volume for each oxide, which the added thickness mostly repeats.", "note": "This is one small glass. Its step scatters from glass to glass by 0.6 to 1.2 V, depending on the layer, so only the mean of many is a prediction. A state's shares are as the DFT code divides it among the atoms, and another division would give other shares.", "zero_of_the_shifts": "The blank only adds HfO₂ to HfO₂, which should shift nothing, yet its vacuum step lies 0.26 ± 0.05 V from that of the stack with no layer, for an unknown cause. So the zero of these shifts is unsure by about that much, and those from the blank were mostly more negative than the measured ones.", "threshold_shift_of_all_cells_V": {"mean": -1.077, "standard_error": 0.077, "cells": 126, "mean_from_the_stack_with_no_layer": -0.805}, "r2SCAN": {"vacuum_step_hafnia_less_silica_eV": -0.03, "slab_gap_eV": 3.947, "highest_filled_state_shares": {"Si": 0.0, "O": 0.95, "Hf": 0.05, "Li": 0.0, "Ba": 0.0}, "lowest_empty_state_shares": {"Si": 0.28, "O": 0.66, "Hf": 0.01, "Li": 0.02, "Ba": 0.03}, "threshold_shift_V": -1.992, "largest_force_left_eV_per_angstrom": 0.086, "dopants": {"Ba": {"effective_coordination_number": 4.56, "oxygen_bond_angstrom": 2.57, "share_of_its_oxygens_on_Si": 0.56, "share_of_its_oxygens_on_Hf": 0.67}, "Li": {"effective_coordination_number": 3.2, "oxygen_bond_angstrom": 1.982, "share_of_its_oxygens_on_Si": 0.59, "share_of_its_oxygens_on_Hf": 0.53}}, "Si_O_Si_bridges": 42, "oxygens_on_one_Si": 12, "O_O_bonds": 0}, "structure_from_the_learned_potentials": {"cell_angstrom": [10.5, 10.5, 28.0], "elements": "Si O Si O Si O Si Si O O O Si O Si O O O Si O O O O Si O Si O O O O Si O O O O O O Si Si Si Si Si O O O O O Si O O O O O O O O O Si O O O Si Si O O O Si O Si O O Si Si O O Hf Hf O O Hf O Hf O O O O Hf Hf O Hf O Hf O O Hf O O O O O Hf O Hf O O O O Hf O O O O Hf O O Hf O O Hf Hf O O Hf O Hf Hf O Hf O O O Hf O O O Hf O O O O O O Hf Hf O Li Li Li O Li O O O Li Ba Li Ba O", "tags": "0101000011111101111111011001100100101110100001111000001000010100110100101212211221211221122211122111212111112212111122111222121212212212221212221111111111111", "positions_angstrom": [[3.743, 9.258, 7.31], [5.484, 4.672, 9.762], [0.996, 9.025, 6.468], [4.348, 2.831, 11.313], [5.669, 6.847, 7.476], [3.729, 0.395, 7.523], [1.188, 6.043, 6.149], [9.689, 3.949, 5.917], [2.507, 6.576, 15.243], [8.498, 7.376, 14.636], [8.314, 5.118, 13.235], [8.709, 0.678, 9.251], [1.638, 7.697, 10.44], [1.603, 3.924, 10.6], [6.398, 7.084, 8.901], [7.162, 9.305, 13.378], [7.122, 0.321, 18.248], [7.135, 4.831, 12.243], [0.233, 4.342, 9.866], [8.736, 9.645, 9.61], [5.923, 3.986, 12.986], [1.516, 2.413, 11.218], [3.985, 4.706, 6.27], [8.587, 2.467, 13.22], [1.8, 0.781, 11.498], [5.349, 4.508, 5.344], [6.988, 3.467, 7.178], [8.893, 1.494, 10.669], [3.036, 7.357, 12.721], [10.188, 5.199, 8.583], [9.614, 4.097, 7.545], [1.222, 8.625, 14.106], [8.946, 6.193, 8.867], [3.477, 3.138, 6.508], [2.01, 5.241, 11.538], [4.702, 2.614, 8.59], [5.287, 2.507, 12.622], [8.589, 8.596, 13.556], [4.342, 3.504, 9.849], [4.295, 1.884, 7.206], [8.008, 2.289, 11.746], [2.595, 9.152, 6.16], [4.532, 5.652, 7.52], [8.241, 4.316, 5.212], [0.747, 9.041, 8.079], [2.838, 3.984, 9.54], [2.651, 6.721, 11.294], [6.581, 6.209, 11.481], [9.356, 8.042, 12.281], [8.18, 1.117, 6.174], [0.695, 7.567, 5.802], [9.844, 1.242, 8.183], [0.072, 10.287, 5.98], [0.232, 5.026, 5.331], [1.55, 10.365, 10.12], [2.716, 5.594, 5.745], [6.854, 4.629, 6.026], [5.634, 1.477, 6.393], [7.288, 1.22, 8.584], [6.509, 1.583, 11.962], [9.772, 1.103, 6.532], [0.583, 10.115, 13.994], [5.046, 8.304, 6.973], [3.22, 8.6, 8.703], [7.684, 3.782, 11.065], [5.625, 6.223, 10.173], [6.85, 6.189, 6.536], [1.752, 8.941, 9.364], [0.929, 5.877, 7.76], [10.278, 2.436, 5.733], [2.625, 7.831, 14.251], [7.044, 1.832, 7.088], [4.727, 1.696, 13.898], [3.151, 3.307, 20.775], [3.665, 0.383, 15.192], [1.902, 6.798, 22.362], [6.006, 5.053, 22.785], [3.076, 0.002, 17.174], [0.732, 1.872, 16.658], [0.756, 5.049, 22.788], [1.903, 3.301, 22.362], [4.679, 4.917, 19.056], [8.4, 3.3, 20.776], [0.154, 4.875, 14.546], [2.188, 3.246, 16.252], [9.814, 8.549, 21.258], [7.152, 3.301, 22.362], [3.189, 0.379, 12.125], [6.101, 4.644, 17.484], [0.758, 8.549, 22.782], [4.565, 8.553, 21.257], [5.68, 10.302, 20.972], [6.772, 6.567, 17.639], [1.351, 5.111, 16.146], [9.809, 5.205, 19.233], [0.758, 1.551, 22.785], [8.4, 6.804, 20.775], [4.402, 1.592, 19.098], [5.293, 0.146, 16.223], [1.95, 10.325, 18.75], [3.199, 5.054, 22.734], [8.945, 10.082, 18.493], [0.428, 6.797, 20.972], [10.4, 6.562, 16.919], [9.79, 8.381, 19.204], [8.385, 8.91, 16.959], [5.225, 10.466, 18.229], [7.78, 4.814, 16.008], [0.43, 3.301, 20.971], [3.149, 10.3, 20.774], [9.567, 1.543, 19.134], [9.815, 5.049, 21.259], [1.471, 0.623, 14.965], [7.238, 3.331, 18.257], [3.302, 3.391, 18.37], [9.521, 9.826, 14.289], [8.45, 1.554, 22.733], [1.901, 10.299, 22.359], [8.419, 6.99, 16.542], [9.519, 1.999, 15.618], [3.73, 9.022, 14.528], [9.815, 1.552, 21.258], [6.007, 1.551, 22.787], [7.151, 6.802, 22.361], [9.094, 3.41, 18.676], [3.2, 8.551, 22.732], [9.031, 3.829, 14.783], [3.199, 1.553, 22.727], [4.859, 8.673, 19.092], [8.446, 5.052, 22.73], [4.565, 5.052, 21.258], [10.331, 3.744, 17.093], [8.45, 8.552, 22.734], [8.399, 10.303, 20.776], [0.671, 6.788, 18.767], [5.679, 3.302, 20.973], [3.15, 6.802, 20.775], [6.008, 8.554, 22.784], [2.056, 5.335, 18.138], [0.426, 10.3, 20.972], [0.298, 10.475, 17.58], [4.567, 1.551, 21.256], [7.153, 10.302, 22.363], [5.679, 6.803, 20.97], [6.426, 7.352, 19.245], [3.586, 7.1, 18.846], [9.727, 6.358, 13.259], [4.151, 6.785, 10.545], [7.754, 4.421, 9.068], [4.63, 3.491, 16.897], [1.76, 1.955, 18.525], [1.957, 8.307, 18.744], [9.797, 9.471, 11.222], [5.214, 9.42, 11.943], [8.495, 7.853, 9.354], [7.458, 0.643, 15.193], [0.582, 0.223, 12.465]]}, "structure_after_r2SCAN": {"cell_angstrom": [10.5, 10.5, 28.0], "elements": "Si O Si O Si O Si Si O O O Si O Si O O O Si O O O O Si O Si O O O O Si O O O O O O Si Si Si Si Si O O O O O Si O O O O O O O O O Si O O O Si Si O O O Si O Si O O Si Si O O Hf Hf O O Hf O Hf O O O O Hf Hf O Hf O Hf O O Hf O O O O O Hf O Hf O O O O Hf O O O O Hf O O Hf O O Hf Hf O O Hf O Hf Hf O Hf O O O Hf O O O Hf O O O O O O Hf Hf O Li Li Li O Li O O O Li Ba Li Ba O", "tags": "0101000011111101111111011001100100101110100001111000001000010100110100101212211221211221122211122111212111112212111122111222121212212212221212221111111111111", "positions_angstrom": [[3.743, 9.258, 7.31], [5.628, 4.736, 9.701], [0.996, 9.025, 6.468], [4.448, 3.09, 11.296], [5.669, 6.847, 7.476], [3.729, 0.395, 7.523], [1.188, 6.043, 6.149], [9.689, 3.949, 5.917], [2.869, 6.998, 15.166], [8.693, 7.821, 14.508], [8.424, 5.487, 13.229], [8.718, 0.762, 9.287], [1.637, 7.719, 10.405], [1.73, 4.064, 10.534], [6.398, 7.084, 8.901], [7.408, 9.724, 13.176], [7.435, 1.036, 17.964], [7.274, 5.095, 12.244], [0.314, 4.415, 9.861], [8.782, 9.755, 9.726], [6.05, 4.269, 12.966], [1.706, 2.523, 11.038], [3.985, 4.706, 6.27], [8.847, 2.837, 13.163], [2.047, 0.92, 11.306], [5.349, 4.508, 5.344], [6.988, 3.467, 7.178], [8.949, 1.696, 10.63], [3.096, 7.614, 12.614], [10.188, 5.199, 8.583], [9.614, 4.097, 7.545], [1.421, 8.971, 14.135], [8.946, 6.193, 8.867], [3.477, 3.138, 6.508], [2.098, 5.332, 11.546], [4.702, 2.614, 8.59], [5.413, 2.803, 12.575], [8.814, 9.0, 13.394], [4.426, 3.626, 9.786], [4.295, 1.884, 7.206], [8.18, 2.574, 11.742], [2.595, 9.152, 6.16], [4.532, 5.652, 7.52], [8.241, 4.316, 5.212], [0.747, 9.041, 8.079], [2.955, 4.203, 9.464], [2.7, 6.82, 11.276], [6.638, 6.409, 11.446], [9.571, 8.366, 12.14], [8.18, 1.117, 6.174], [0.695, 7.567, 5.802], [9.844, 1.242, 8.183], [0.072, 10.287, 5.98], [0.232, 5.026, 5.331], [1.548, 10.408, 10.058], [2.716, 5.594, 5.745], [6.854, 4.629, 6.026], [5.634, 1.477, 6.393], [7.288, 1.22, 8.584], [6.674, 1.898, 11.999], [9.772, 1.103, 6.532], [0.833, 10.478, 13.962], [5.046, 8.304, 6.973], [3.22, 8.6, 8.703], [7.847, 4.063, 11.064], [5.661, 6.285, 10.164], [6.85, 6.189, 6.536], [1.759, 8.965, 9.352], [0.929, 5.877, 7.76], [10.278, 2.436, 5.733], [2.842, 8.206, 14.132], [7.044, 1.832, 7.088], [4.766, 2.039, 13.823], [3.512, 4.039, 20.549], [3.894, 0.716, 15.116], [2.264, 7.531, 22.136], [6.367, 5.786, 22.56], [3.403, 0.694, 17.09], [0.99, 2.455, 16.608], [1.117, 5.782, 22.562], [2.264, 4.033, 22.136], [4.954, 5.656, 18.847], [8.762, 4.033, 20.55], [0.387, 5.394, 14.376], [2.444, 3.789, 16.11], [10.176, 9.281, 21.032], [7.514, 4.034, 22.136], [3.524, 0.545, 11.668], [6.355, 5.336, 17.316], [1.119, 9.282, 22.556], [4.926, 9.285, 21.031], [6.041, 11.035, 20.746], [7.056, 7.26, 17.44], [1.6, 5.631, 16.0], [10.098, 5.903, 18.991], [1.119, 2.284, 22.559], [8.761, 7.537, 20.549], [4.763, 2.313, 18.887], [5.571, 0.421, 16.043], [2.263, 10.964, 18.668], [3.56, 5.787, 22.508], [9.254, 10.793, 18.284], [0.79, 7.53, 20.746], [10.741, 7.221, 16.712], [10.134, 9.092, 18.984], [8.735, 9.574, 16.754], [5.543, 11.138, 18.046], [8.152, 5.331, 16.023], [0.792, 4.034, 20.745], [3.51, 11.033, 20.548], [9.879, 2.299, 18.839], [10.176, 5.782, 21.033], [1.704, 1.014, 14.894], [7.369, 4.039, 18.262], [3.606, 4.044, 18.206], [9.743, 10.232, 14.113], [8.811, 2.287, 22.507], [2.263, 11.032, 22.133], [8.74, 7.65, 16.436], [9.728, 2.458, 15.614], [3.956, 9.394, 14.297], [10.177, 2.284, 21.032], [6.368, 2.284, 22.561], [7.512, 7.534, 22.135], [9.266, 4.149, 18.441], [3.561, 9.284, 22.506], [9.32, 4.302, 14.764], [3.56, 2.286, 22.501], [5.214, 9.36, 18.899], [8.808, 5.785, 22.504], [4.926, 5.785, 21.032], [10.578, 4.359, 16.847], [8.812, 9.284, 22.508], [8.76, 11.035, 20.55], [1.012, 7.467, 18.545], [6.04, 4.034, 20.747], [3.511, 7.534, 20.549], [6.369, 9.287, 22.558], [2.317, 5.936, 17.965], [0.788, 11.033, 20.746], [0.641, 11.076, 17.472], [4.928, 2.284, 21.03], [7.514, 11.034, 22.137], [6.04, 7.536, 20.744], [6.732, 8.061, 19.029], [3.954, 7.771, 18.635], [9.882, 6.721, 13.192], [4.177, 6.796, 10.514], [7.72, 4.62, 9.126], [4.9, 4.186, 16.704], [2.074, 2.582, 18.425], [2.329, 8.958, 18.528], [10.069, 9.88, 11.195], [5.454, 9.534, 11.789], [8.844, 7.863, 9.781], [7.7, 1.086, 15.01], [0.927, 0.474, 12.407]]}, "run_times": ["melt and quench of 2 cells with the learned potential PET-MAD, 64 runs (157 atoms): 1,957 to 4,808 s each on 4 vCPUs (AMD EPYC, Intel Xeon).", "r²SCAN relaxation, 126 runs (157 atoms): 85 to 944 s each on 16 vCPUs (AMD EPYC, Intel Xeon).", "HSE06 single point, 4 runs (157 atoms): 383 to 562 s each on 16 vCPUs (AMD EPYC)."]}